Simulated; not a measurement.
{"series": "Core levels after a step on α-cristobalite SiO₂(101) with 4.9 single silanols per nm²: M(NMe₂)₃ binds at O–H and loses NMe₂ as HNMe₂", "what_changes": "the central atom M", "about": "These values are gathered from the members' own records, and the series may have further members that aren't given here. A pair of members is compared in the methods that have both. The methods disagree on it if two put it in opposite orders, each by more than any stated margin, and it's otherwise too close to tell if one is within that margin. Signs are counted likewise. A percentage is null where the mean size is within the margin. Agreement between methods doesn't show that they're right.", "quantities": [{"quantity": "N 1s binding energy from the clean face's vacuum level, in eV", "methods_and_checks": ["Plane-wave PAW DFT in VASP 6.6.1, as the difference of total energies with and without a core hole, corrected on a surface for the hole's periodic images. Each functional takes the same structure, which r²SCAN+rVV10 in our DFT code relaxed, mostly from a learned potential's proposal. Each element's binding energies are tied to one measured line, so the functionals' agreement on their size shows little, and it's their changes between members that test them. The runs have a frozen core, and on our test molecules r²SCAN's 2p shifts of Al, Si, P and S were on average 6 to 7% larger than all-electron PySCF's, by up to 0.6 eV, and some metals' were off by as large a share or more. A small shift whose initial- and final-state parts nearly cancel can be off by a larger one. A member with unlike atoms of an element gives the sort that its note names. Unless the quantity names an element, that atom can be of another element from one member to the next, as the one that binds comes first. Outside metals each face has its own zero, its vacuum level, so a change of binding energy between faces includes that of their potentials, and spectra wouldn't show it as it stands. Members can differ in their site and coverage, and their own records have the known errors."], "members": [{"member": "P", "note": "1s of N in C4H12N2P, bonded to 2 C and P; its sort is unchecked against measurements", "r²SCAN": 404.7, "HSE06": 404.72, "PBEsol": 404.81}, {"member": "Sb", "note": "1s of N in C4H12N2Sb, bonded to 2 C and Sb; its own record has a doubt; its sort is unchecked against measurements. Its energy was slow to settle, probably as electrons drifted into a level that the hole pulls down, so every functional's value may include some or all of that transfer.", "HSE06": 403.91, "PBEsol": 404.06}]}, {"quantity": "C 1s binding energy from the clean face's vacuum level, in eV", "methods_and_checks": ["Plane-wave PAW DFT in VASP 6.6.1, as the difference of total energies with and without a core hole, corrected on a surface for the hole's periodic images. Each functional takes the same structure, which r²SCAN+rVV10 in our DFT code relaxed, mostly from a learned potential's proposal. Each element's binding energies are tied to one measured line, so the functionals' agreement on their size shows little, and it's their changes between members that test them. The runs have a frozen core, and on our test molecules r²SCAN's 2p shifts of Al, Si, P and S were on average 6 to 7% larger than all-electron PySCF's, by up to 0.6 eV, and some metals' were off by as large a share or more. A small shift whose initial- and final-state parts nearly cancel can be off by a larger one. A member with unlike atoms of an element gives the sort that its note names. Unless the quantity names an element, that atom can be of another element from one member to the next, as the one that binds comes first. Outside metals each face has its own zero, its vacuum level, so a change of binding energy between faces includes that of their potentials, and spectra wouldn't show it as it stands. Members can differ in their site and coverage, and their own records have the known errors."], "members": [{"member": "P", "note": "1s of C in C4H12N2P, bonded to 3 H and N; its sort is unchecked against measurements", "r²SCAN": 291.53, "HSE06": 291.55, "PBEsol": 291.47}, {"member": "Sb", "note": "1s of C in C4H12N2Sb, bonded to 3 H and N; its own record has a doubt; its sort is unchecked against measurements. Its energy was slow to settle, probably as electrons drifted into a level that the hole pulls down, so every functional's value may include some or all of that transfer.", "HSE06": 291.06, "PBEsol": 291.11}]}, {"quantity": "shift from the substrate's own line, of a surface atom that the species has changed, in eV", "methods_and_checks": ["Plane-wave PAW DFT in VASP 6.6.1, as the difference of total energies with and without a core hole, corrected on a surface for the hole's periodic images. Each functional takes the same structure, which r²SCAN+rVV10 in our DFT code relaxed, mostly from a learned potential's proposal. Each element's binding energies are tied to one measured line, so the functionals' agreement on their size shows little, and it's their changes between members that test them. The runs have a frozen core, and on our test molecules r²SCAN's 2p shifts of Al, Si, P and S were on average 6 to 7% larger than all-electron PySCF's, by up to 0.6 eV, and some metals' were off by as large a share or more. A small shift whose initial- and final-state parts nearly cancel can be off by a larger one. A member with unlike atoms of an element gives the sort that its note names. Unless the quantity names an element, that atom can be of another element from one member to the next, as the one that binds comes first. Outside metals each face has its own zero, its vacuum level, so a change of binding energy between faces includes that of their potentials, and spectra wouldn't show it as it stands. Members can differ in their site and coverage, and their own records have the known errors."], "members": [{"member": "P", "note": "1s of surface O bonded to Si, and to P of the species; its sort is unchecked against measurements", "r²SCAN": 0.06, "HSE06": 0.03, "PBEsol": 0.09}, {"member": "Sb", "note": "1s of surface O bonded to Si, and to Sb of the species; its own record has a doubt; its sort is unchecked against measurements. Its energy was slow to settle, probably as electrons drifted into a level that the hole pulls down, so every functional's value may include some or all of that transfer.", "HSE06": -1.1, "PBEsol": -0.99}]}]}